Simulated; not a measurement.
{"formula": "Ca3Al2N4", "space_group": "C2/c", "property": "point defect", "of": {"defect": "N vacancy", "site": ["N", "8f", 0.1632, 0.0734, 0.5817]}, "method": {"name": "HSE06 supercell at one k-point, with the atoms held where r²SCAN left them after a search in PBEsol, and corrected for its size", "program": "VASP 6.6.1, with our DFT code for the band gap and the permittivities, and pydefect 0.10.1 for the correction", "known_error": "Seven anion vacancies' levels were 0.5 eV from measured ones on average."}, "notes": ["The remaining notes are on the crystal's structure and ground state.", "The gap in r²SCAN is typically 20 to 30% too narrow, by our tests."], "caution": "Some of these results are doubtful; see the notes after them.", "structure": {"cell": {"a": 10.553, "b": 8.23, "c": 5.495, "beta": 92.14}, "sites": [["Ca", "4e", 0, 0.1014, 0.25], ["Ca", "8f", 0.1157, 0.362, 0.546], ["Al", "8f", 0.2047, 0.1187, 0.912], ["N", "8f", 0.1221, 0.319, 0.0194], ["N", "8f", 0.1632, 0.0734, 0.5817]], "relaxed_in": "r²SCAN", "starting_structure": "a measured one from the Crystallography Open Database"}, "values": {"host_band_gap_eV": 3.75, "stable_charges": [3, 2, 1, 0], "further_charges_may_be_stable": true, "transition_levels": [{"charges": "+3/+2", "above_valence_band_eV": 0.47, "below_conduction_band_eV": 3.28}, {"charges": "+2/+1", "above_valence_band_eV": 1.05, "below_conduction_band_eV": 2.69}, {"charges": "+1/0", "above_valence_band_eV": null, "below_conduction_band_eV": null}]}, "ground_state": {"method": "r²SCAN", "program": "our DFT code", "energy_above_hull_meV_per_atom": 0, "magnetic_order": "none"}, "notes_on_the_results": {"notes": ["Charges from +3 to +1 were calculated, in a supercell of 72 atoms whose images lie 9.9 Å apart. There, at one mean-value k-point, away from Γ, VASP relaxed eight defect structures with PBEsol, and then, with r²SCAN, the best at each charge that the defect held. A relaxation stops, often at its first step in the second functional, once it is predicted to gain under 4 meV more in the first or 8 meV in the second, and that gain is counted. One that runs out of steps may have up to 50 meV left. The size correction (after Kumagai and Oba) uses a static permittivity of 15 to 20 by axis. Of two sites it is on the one that is lowest at a charge of +3, by 0.04 eV in PBEsol. Its other charges were started only there, and on another site its levels may differ.", "VASP then ran HSE06 on three of the defect's structures and on the perfect cell, with the atoms held. Those are the states that were stable in r²SCAN or might become so, and the hybrid hasn't tested any other charge. The valence-band top is the perfect cell's highest level, moved by r²SCAN's step from its k-point to the true top, and the gap of 3.7 eV is HSE06's by our DFT code.", "As the Fermi level rises through the gap, the defect's charge seems to go from +3 to +2, then +1, then 0. (+3/+2) lies 0.47 eV above the valence-band top and 3.28 eV below the conduction-band bottom. (+2/+1) lies 1.05 eV above the valence-band top and 2.69 eV below the conduction-band bottom. (+1/0) isn't settled: at a charge of 0, its electron might trap itself in so polar a crystal, and no distortion that would trap it was calculated. It isn't known whether the defect can turn negative.", "Counting from the valence-band top, the study from r²SCAN's energies, in the same gap, has (+3/+2) at 0.49 eV; (+2/+1) at 1.15 eV; (+1/0) not settled.", "At a charge of +3, its 2 nearest Al (at first 1.89 Å away) move about 0.4 Å outwards. At a charge of +2, with one unpaired electron and 68% of the atoms' spin on five N, two Ca and one Al, its 2 nearest Al (at first 1.89 Å away) move about 0.25 Å outwards. At a charge of +1, its 2 nearest Al (at first 1.89 Å away) move by under 0.05 Å on average.", "The study in r²SCAN has these doubts, which the hybrid hasn't tested. A separate search, for the crystal's doping limits, found this defect lower, with a formation energy at the valence-band top of 5.91 eV at a charge of −1, though perhaps on another site. So a stable charge or a level may be missing or wrong here.", "HSE06 often makes so wide a gap too narrow, by a few tenths of an eV or, in the widest, by over 2 eV, so levels may lie further from one edge or both than is given, and one just inside the true gap may be missed.", "Another form of this crystal is 5 meV per atom lower, so this one may be unstable to a distortion that this supercell can't hold."]}, "run_times": {"this_property": ["Our DFT code, r²SCAN single point (18 atoms, 48 k-points): 7 s on 4 vCPUs (AMD EPYC).", "Our DFT code, HSE06 single point with band energies (18 atoms, 50 k-points, bands at 2 k-points): 86 s on 16 vCPUs (AMD EPYC).", "Our DFT code, r²SCAN single point with band energies (18 atoms, 90 k-points, bands at 4 k-points): 13 s on 4 vCPUs (AMD EPYC).", "Our DFT code, r²SCAN DFPT Γ-point phonons, permittivity and Born charges with their ground state (18 atoms, 72 k-points, further k-points of its own for the field's response): 33 s on 16 vCPUs (AMD EPYC).", "pydefect, finite-size charge corrections, 14 runs: 2 to 3 s each on 4 vCPUs, summing to 30 s.", "Its runs, timed or not, include those on the perfect crystal, and the semilocal search for the defect's structures."]}}